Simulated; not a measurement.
{"formula": "VO2F", "space_group": "Cc", "property": "band gap", "method": {"name": "HSE06, without phonons or spin–orbit coupling, but for the values that name the coupling", "program": "dft", "known_error": "In our tests on 25 oxides of early transition metals to which it gave 2 to 4 eV, HSE06 missed the measured gap, mostly an edge of absorption, by 0.4 eV on average, and was usually too wide."}, "notes": ["HSE06's band edges were sought on its k-mesh, at points where the ground state's bands lie at or near their edges, and where its own levels pointed to a narrower gap. So a place that symmetry doesn't fix is usually taken from those bands, and is only rough.", "Coordinates of k are in the reciprocal axes of the conventional cell."], "caution": "The crystal's structure or ground state is in some doubt; see the notes after the results.", "values": {"band_gap_eV": 3.35, "gap_type": "indirect, but nearly direct", "valence_top_at": "zone-boundary point k = (1, 0, 0)", "conduction_bottom_at": "near k = (1, 0.13, 0)", "least_direct_gap_eV": 3.36, "least_direct_gap_at": "near k = (1, 0.07, 0)", "band_gap_with_spin_orbit_eV": 3.34}, "structure": {"cell": {"a": 17.428, "b": 5.133, "c": 7.384, "beta": 115.52}, "sites": [["V", "4a", 0, 0.0055, 0], ["V", "4a", 0.1668, 0.4562, 0.1582], ["V", "4a", 0.3336, 0.0397, 0.8312], ["O", "4a", 0.0091, 0.0838, 0.2179], ["O", "4a", 0.0957, 0.2394, 0.0161], ["O", "4a", 0.1716, 0.4098, 0.3778], ["O", "4a", 0.2543, 0.244, 0.7541], ["O", "4a", 0.3416, 0.0632, 0.5482], ["O", "4a", 0.422, 0.2781, 0.9224], ["F", "4a", 0.089, 0.2559, 0.5936], ["F", "4a", 0.2644, 0.2666, 0.185], ["F", "4a", 0.4322, 0.2272, 0.3511]], "relaxed_in": "r²SCAN", "starting_structure": "a calculated one from the Materials Project"}, "ground_state": {"method": "r²SCAN", "program": "dft", "energy_above_hull_meV_per_atom": 32, "band_gap_eV": 2.17, "magnetic_order": "none"}, "notes_on_the_results": {"notes": ["At their nearest, the two edges' k-points lie 0.16 Å⁻¹ apart.", "The gap with spin–orbit coupling is HSE06's, less the 0.01 eV that the coupling takes from the gap in r²SCAN on this structure.", "The remaining notes are on the crystal's structure and ground state.", "Another structure of this formula, one from the Materials Project in space group Cc too but with its atoms arranged differently, lies 29 meV per atom below the crystal."]}, "run_times": {"this_property": ["HSE06 single point with band energies (24 atoms, 36 k-points, bands at 6 k-points): 65 s on 16 vCPUs (Intel Xeon).", "r²SCAN+SOC single point with band energies (24 atoms, 36 k-points, with a search for the band edges over many further k-points): 1.9 min on 16 vCPUs (Intel Xeon).", "Together these used 48 vCPU-minutes.", "Of these, the runs added for a study of the band edges with spin–orbit coupling (methods run: r²SCAN+SOC) used 30 vCPU-minutes.", "A calculation may also rest on runs that weren't added for it."]}}